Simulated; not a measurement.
{"formula": "TiIrPtZn", "space_group": "I-4m2", "property": "Bader charges", "method": {"name": "r²SCAN, with Bader's analysis of the density", "program": "our DFT code", "known_error": "In our tests on over 100 crystals, our DFT code's and VASP's mean charges of an element differed by 0.01 e in the median, and by about 0.3 e at most, in perchlorates, where our DFT code's match a calculation with all the electrons."}, "notes": ["A Bader charge is not an oxidation state: in a salt it's usually smaller, and in an alloy it also counts how the atoms share the space.", "Our own script averages the atoms' charges, and gives any maximum of the density on a bond between two like atoms of a non-metal or metalloid to those atoms.", "Electrons between the atoms, as in an electride, count as an atom's unless the density has a maximum there.", "The values leave out spin–orbit coupling."], "values": {"mean_charges_e": {"Ti": 1.62, "Ir": -1.03, "Pt": -1.04, "Zn": 0.45}, "mean_basin_volumes_Å3": {"Ti": 8.7, "Ir": 19.2, "Pt": 19.0, "Zn": 10.6}}, "structure": {"cell": {"a": 4.038, "c": 7.059}, "sites": [["Ti", "2a", 0, 0, 0], ["Ir", "2c", 0, 0.5, 0.25], ["Pt", "2d", 0, 0.5, 0.75], ["Zn", "2b", 0, 0, 0.5]], "relaxed_in": "r²SCAN", "starting_structure": "a calculated one from the Alexandria database"}, "ground_state": {"method": "r²SCAN", "program": "our DFT code", "energy_above_hull_meV_per_atom": 4, "magnetic_order": "none"}, "run_times": {"this_property": ["Our DFT code, r²SCAN single point with Bader charges (4 atoms, 3,888 k-points): 35 s on 4 vCPUs (AMD EPYC)."]}}